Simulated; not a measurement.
{"material": "amorphous Hf₈₅Si₁₀Al₅ oxide", "nominal_atomic_percent": {"Al": 1.68, "Hf": 28.57, "O": 66.39, "Si": 3.36}, "how_its_cells_were_made": "The learned potential PET-MAD-S 1.6 cooled 6 melts of about 100 atoms (starting temperature 4200 to 4500 K) at 93 to 98 K/ps, with its pressure corrected to DFT's, to 45% of their starting temperature, and then to 300 K in a few ps. VASP, in r²SCAN+rVV10 without spin, then relaxed each glass's atoms and volume at 0 K. Springs kept the hot anions from pairing. So fast a quench leaves more disorder than a real glass has, and the composition may really crystallise or unmix.", "cell": "Number 4 of 6. One cell's values scatter about the glass's.", "atoms_in_the_cell": {"Al": 2, "Hf": 29, "O": 67, "Si": 3}, "structure": {"method": "A learned potential's quench, last relaxed in r²SCAN+rVV10 by our DFT code.", "cubic_cell_side_angstrom": 10.84, "positions_angstrom": {"Al": [[3.56, 10.63, 5.02], [4.78, 8.83, 7.17]], "Hf": [[4.42, 2.5, 10.21], [5.62, 8.43, 3.96], [6.99, 5.13, 3.82], [9.8, 6.38, 1.95], [5.88, 10.55, 9.97], [1.38, 3.13, 1.94], [7.75, 2.83, 8.39], [8.61, 10.27, 3.12], [2.83, 0.88, 7.69], [3.5, 0.55, 1.97], [0.83, 1.23, 4.77], [10.29, 3.96, 10.02], [9.58, 9.03, 0.01], [3.24, 8.17, 1.0], [6.61, 7.87, 0.86], [9.88, 6.44, 7.95], [0.2, 4.67, 4.78], [3.39, 6.06, 3.14], [2.32, 5.51, 10.16], [0.62, 9.09, 2.87], [3.61, 3.21, 4.35], [5.18, 5.64, 8.68], [7.29, 4.68, 0.54], [6.47, 1.99, 2.21], [10.5, 0.62, 8.32], [2.06, 7.76, 5.39], [1.54, 8.46, 8.53], [7.61, 9.44, 6.86], [9.07, 7.42, 4.96]], "O": [[8.6, 7.39, 0.45], [5.87, 3.23, 0.63], [4.05, 4.49, 10.11], [3.82, 4.0, 6.15], [8.4, 2.78, 10.5], [9.92, 2.58, 4.9], [2.29, 7.87, 2.93], [3.01, 2.13, 0.74], [4.06, 10.54, 6.71], [4.02, 7.44, 4.73], [3.02, 8.41, 7.16], [10.08, 10.14, 1.62], [5.29, 0.77, 0.9], [6.45, 1.56, 9.3], [10.42, 8.33, 9.17], [2.31, 9.9, 1.36], [4.87, 7.43, 2.18], [0.73, 7.41, 7.05], [8.1, 0.91, 1.5], [5.0, 4.88, 3.87], [9.62, 0.35, 10.2], [10.49, 2.3, 0.95], [1.3, 3.98, 0.07], [9.29, 8.22, 2.99], [10.01, 2.5, 8.6], [2.85, 6.17, 1.13], [7.49, 3.68, 2.39], [0.25, 7.8, 1.19], [7.71, 1.26, 4.0], [0.22, 7.88, 4.53], [4.38, 10.18, 3.53], [1.97, 9.84, 4.81], [1.44, 3.13, 4.23], [7.52, 9.49, 10.61], [6.89, 9.2, 2.48], [0.89, 1.08, 6.78], [3.03, 5.49, 8.12], [0.42, 5.65, 9.27], [3.03, 4.1, 2.61], [9.18, 5.67, 3.8], [1.14, 4.18, 6.66], [2.58, 7.62, 9.96], [6.22, 6.17, 10.38], [2.99, 1.44, 5.36], [8.32, 9.43, 4.99], [9.11, 10.43, 7.58], [8.5, 7.71, 7.06], [4.0, 0.63, 9.32], [1.47, 10.48, 8.73], [1.84, 1.24, 2.86], [8.81, 4.82, 8.75], [4.77, 1.95, 3.26], [8.0, 1.82, 6.68], [9.85, 5.75, 6.11], [9.32, 4.94, 0.63], [10.45, 10.71, 3.98], [7.5, 3.72, 5.1], [1.96, 5.8, 4.65], [7.03, 7.02, 4.55], [4.92, 8.92, 0.07], [2.9, 2.83, 8.28], [5.84, 9.19, 5.76], [5.36, 7.22, 7.66], [6.05, 9.66, 8.21], [0.34, 4.84, 2.61], [7.2, 6.11, 1.96], [6.23, 4.07, 8.25]], "Si": [[9.19, 1.5, 0.44], [8.3, 2.32, 5.15], [2.63, 4.15, 7.24]]}}, "density": {"method": "The volume that VASP's r²SCAN+rVV10 gave after the learned potential's quench.", "known_error": "It was 4% from the measured density (root mean square) in 45 oxide glasses and dense films.", "g_per_cm3": 8.33}, "thermal_conductivity": {"method": "Calculated by the harmonic theory of Allen and Feldman, in r²SCAN+rVV10 without spin, by our plane-wave PAW DFT code. That relaxed the cell's atoms again at its volume, to 0.003 eV/Å, and found its force constants by perturbation theory, at 500 eV and Γ. They were interpolated to 4×4×4 wavevectors, with the long-ranged forces of the Born charges. A mode's diffusivity sums its couplings to the others by the heat flux, and we gave that sum's delta function a Gaussian's standard deviation of 1.1 meV, which is four spacings of the lower half of the modes. The modes have Bose–Einstein statistics, and the structure is frozen at every temperature. Anharmonicity, the long free paths of sound waves, any electrons' heat and a film's interfaces are left out.", "known_error": "It usually reads low, and it failed its check on films. For about 55 bulk oxide glasses at room temperature, it gave a median 0.8 of the measured value, and 0.65 to 1.1 for eight in ten. About a quarter of those were measured as diffusivities, which we multiplied by our own heat capacities. For 19 oxide and nitride films the median was 0.8 too, but that range was 0.5 to 1.6, and it predicted the changes between one laboratory's films no better than assuming none. In–Zn and In–Ga–Zn oxides read 0.45 to 0.75, and no oxide of Hf or Zr could be checked. Other temperatures are nearly unchecked, and the cold values can be much lower still, as Si₃N₄'s was at 100 K.", "at_300_k_w_per_m_k": 0.79, "along_x_y_and_z_at_300_k_w_per_m_k": [0.757, 0.855, 0.758], "by_temperature_w_per_m_k": {"100 K": 0.388, "150 K": 0.533, "200 K": 0.644, "250 K": 0.728, "300 K": 0.79, "400 K": 0.87, "500 K": 0.916, "600 K": 0.945}}, "dielectric_response": {"method": "Perturbation theory in r²SCAN+rVV10 by our DFT code, on a shifted 2×2×2 mesh, with the ions' part from the harmonic modes at Γ. One soft mode can dominate that part in a cell.", "known_error": "These weren't themselves checked against measurements. In 356 oxide cells both constants were a median 2% above those of a method in VASP, whose static constant erred by about 25% against measured oxides. That one was 1.6 to 1.8 times too high for five of nine films with much La or Zr, and only 0.4 to 0.6 of the four highest measured constants, those of Nb₂O₅, SrTa₂O₆, LaLuO₃ and a bismuth borate.", "electronic_dielectric_constant": 4.01, "static_dielectric_constant": 15.5, "mean_born_charges_e": {"Al": 3.09, "Hf": 4.89, "O": -2.37, "Si": 3.65}}, "run_times": ["r²SCAN+rVV10 relaxation, perturbation theory with a field and Allen–Feldman sums in our DFT code (101 atoms): 886 s on 16 vCPUs (AMD EPYC)."]}